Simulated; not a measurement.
{"formula": "Rh2HfGa", "space_group": "P4/mmm", "property": "relaxed structure and formation energy", "method": {"name": "r²SCAN", "program": "dft", "known_error": "On alloys and other crystals with few anions or none in our tests, it missed measured formation enthalpies by 0.05 eV per atom and volumes by 1.5% on average. Its competing phases and elements may have used any of our builds. Put on one zero, their energies agreed within 0.13 meV per atom in nine of ten, but about one magnetic run in fifty ended in another state."}, "notes": ["A learned potential took the relaxation's first steps, and DFT finished it. No distortion of lower symmetry was looked for, except any that an order of spins or orbitals brings, so the crystal may be unstable against one.", "The values with spin–orbit coupling rest on a further run, with no atom moved. All the others leave it out.", "The hull is built from a list of measured and predicted phases of these elements, in the same method. Most of those were relaxed by a learned potential and then loosely by DFT, which in a few left the potential's cell as it was.", "In our tests the cohesive energies of 22 transition metals missed by 0.4 eV per atom on average, and a compound carries its elements' errors in proportion.", "The states at the Fermi level are averaged over about 0.1 eV.", "The formation energy is relative to fcc Rh, hcp Hf and α-Ga."], "structure": {"cell": {"a": 4.189, "c": 3.494}, "sites": [["Rh", "2e", 0, 0.5, 0.5], ["Hf", "1a", 0, 0, 0], ["Ga", "1c", 0.5, 0.5, 0]], "relaxed_in": "r²SCAN", "before_relaxation": {"source": "a calculated one from the Open Quantum Materials Database", "space_group": "P4/mmm", "cell": {"a": 4.22, "c": 3.52}, "sites": [["Rh", "2e", 0, 0.5, 0.5], ["Hf", "1a", 0, 0, 0], ["Ga", "1c", 0.5, 0.5, 0]]}}, "values": {"formation_energy_eV_per_atom": -0.895, "energy_above_hull_meV_per_atom": 84, "cohesive_energy_eV_per_atom": 5.92, "band_gap_eV": 0.0, "states_at_fermi_level_per_eV_per_atom": 0.36, "unenhanced_sommerfeld_coefficient_mJ_per_K2_per_mol_of_atoms": 0.84, "density_g_per_cm3": 12.29, "volume_Å3_per_atom": 15.33, "magnetic_order": "none", "formation_energy_with_spin_orbit_eV_per_atom": -0.897, "band_gap_with_spin_orbit_eV": 0.0, "states_at_fermi_level_with_spin_orbit_per_eV_per_atom": 0.36, "dimensions_of_bonding": 3, "is_polar": false, "nearest_neighbours_Å": {"Rh–Ga": 2.73, "Rh–Hf": 2.73}, "neighbours": {"Rh": "4 Hf at 2.73 Å, 4 Ga at 2.73 Å and 4 Rh at 2.96 Å [cuboctahedron]", "Hf": "8 Rh at 2.73 Å, 4 Ga at 2.96 Å and 2 Hf at 3.49 Å", "Ga": "8 Rh at 2.73 Å and 4 Hf at 2.96 Å [cuboctahedron]"}, "shortest_distances_of_other_pairs_Å": {"Ga–Ga": 3.49}, "lowest_mixture_of_other_formulas": [{"formula": "Hf2Rh5Ga", "space_group": "Pbam", "share_of_atoms": 0.444, "formation_energy_eV_per_atom": -0.946, "structure_is_from": "Alexandria"}, {"formula": "HfRhGa", "space_group": "P-62m", "share_of_atoms": 0.333, "formation_energy_eV_per_atom": -0.873, "structure_is_from": "the Materials Project"}, {"formula": "HfRh4Ga3", "space_group": "P4/mmm", "share_of_atoms": 0.222, "formation_energy_eV_per_atom": -0.851, "structure_is_from": "Alexandria"}], "energy_above_that_mixture_meV_per_atom": 6}, "notes_on_the_results": {"notes": ["The crystal lies 84 meV per atom above another structure of this formula, one from OQMD in space group I4/mmm. That structure has a formation energy of −0.979 eV per atom and 15.3 Å³ per atom, and is listed with 4 atoms in its primitive cell. On its own mesh of k-points, that structure's gap is zero in r²SCAN.", "No lower state came from starting with parallel spins."]}, "run_times": {"relaxation_and_ground_state": ["The learned potential PET-MAD, first guess at the structure, which DFT may not use (4 atoms): 10 s on 4 vCPUs (Intel Xeon).", "r²SCAN single point, 4 runs (4 atoms): from 5 s (490 k-points, light settings) to 16 s (490 k-points, spin-polarised, light settings) on 4 vCPUs (Intel Xeon), summing to 35 s.", "r²SCAN relaxation (4 atoms, 588 k-points, 5 steps): 13 s on 4 vCPUs (Intel Xeon).", "r²SCAN relaxation (4 atoms, 3,328 k-points, 5 steps): 13 s on 16 vCPUs (Intel Xeon).", "r²SCAN single point with band energies (4 atoms, 686 k-points, bands at 312 k-points): 16 s on 4 vCPUs (Intel Xeon).", "r²SCAN single point with density of states (4 atoms, 2,662 k-points): 25 s on 4 vCPUs (Intel Xeon).", "r²SCAN+SOC single point with density of states (4 atoms, 2,662 k-points): 23 s on 16 vCPUs (Intel Xeon).", "Together these used 16 vCPU-minutes."]}}